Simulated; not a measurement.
{"film": "amorphous In–Ga–Zn oxide (In:Ga:Zn = 1:2:1)", "defect": "an oxygen vacancy", "method": "Plane-wave PAW DFT in VASP 6.6.1, with the potentials In_d, Ga_d_GW, Zn, O and H, at 450 eV, in a periodic amorphous cell of about 72 metal atoms, made self-consistent at the one k-point (¼, ¼, ¼). Each run begins with a rough one in PBEsol, which in a charged cell gives a BRMIX warning, as it starts from neutral atoms. Every run is a single point at a structure that r²SCAN relaxed in our DFT code, in a cell that a learned potential had quenched. A defect's structure is a minimum from a search about one site. It needn't be the lowest there, nor its charge the stable one. The cell has one defect for about 100 O, and a uniform background cancels any charge. Its O are matched to the perfect film's by the least movement, which also names any vacant site, and a distance from the defect is from the nearest of that site and its H. The O K edge is the absorption of X-rays by one O's 1s electron, in the dipole approximation, as the mean of three polarisations. The cell is made self-consistent, without spin, with a whole 1s electron or half of one taken from that O and from the cell, in the meta-GGA r²SCAN or LAK. With that density held, the empty levels are found at four special k-points. A line's energy is its level, plus the cost in total energy of the whole hole in the same functional, plus one constant for each method, which puts crystalline ZnO's highest peak at 537.6 eV, the median of seven published spectra, which span 1.1 eV. Lines are Gaussians, 1 eV wide at half height, and there are no vibrations or excitations of a second electron. Everything is for 528 to 548 eV. The edge is where the cross-section first reaches 0.25 Mb, the mean energy is weighted by it, and a peak is a maximum that stands out by 3% of the highest. An initial-state shift is the depth of r²SCAN's 1s level with no hole, less the mean in the perfect cell. For that, the levels of the half of the atoms that lie furthest from the defect are aligned with the perfect cell's. The O is the hydroxyl's, or at a vacancy the one within 4 Å whose level the vacancy changes most, up or down. It's compared with the O at the same site of the perfect film. A film's spectrum would be the mean over all its O. In, Ga and Zn count as bonded to O within 2.65, 2.35 and 2.5 Å, and to H within 2.45, 2.2 and 2.25, and H to O within 1.3.", "film's_making": "The film is modelled by 8 cubic, periodic and stoichiometric cells of 171 atoms, with no surface and no hydrogen of their own. A learned potential cooled each from a melt, at 10 K/ps from 1,900 to 700 K, at no pressure. r²SCAN relaxed the cells to zero pressure, though a cube keeps a shear stress of about 1 GPa, and aged them: it put a vacancy (neutral, and +2) or a proton at each O, or a hydride beside each metal atom, relaxed, undid that and relaxed again, and kept any form that was over 0.04 eV lower with no O–O or metal–metal bond. A wider search can still find lower ones. A sputtered or ALD film isn't made so, and its structure may differ.", "known_errors": "At three sites in r²SCAN with a whole hole, a 3×3×3 mesh in place of the four k-points changed the cross-section by 1% on average, and moved the edge and peaks by at most 0.1 eV, though a faint peak can come or go. No larger cell was tried, and no second code has repeated a spectrum.", "lab_check": "Six measured peaks of crystalline β-Ga₂O₃, In₂O₃ and Mg(OH)₂ were compared with our nearest ones. On the scale that we had fixed beforehand, from the highest peaks of ZnO and MgO, r²SCAN's with a whole hole were 1.0 eV off on average, or 30% of the peaks' spacing, which misses our bar of 15%. That matched different peaks of MgO, so after seeing the spectra we set the scale here on ZnO alone. On it the miss is 0.5 eV (15%) with a whole hole in either functional, which is no fresh test. Half a hole does as well on the oxides, but gives no separate first peak in the hydroxide. The heights weren't checked, and we found no measured spectrum of a film like these or of a defect.", "series": "O K edges: oxygen vacancies in amorphous In–Ga–Zn oxide (In:Ga:Zn = 1:2:1)", "cell": {"name": "cell 3, site 150", "atoms_with_no_defect": "In18 Ga36 Zn18 O99", "side_Å": 12.83, "film's_density_g/cm³": 5.66}, "charge": "0", "metals_about_the_vacant_site_in_the_perfect_film": "InGa2Zn", "atoms_within_4_Å_of_the_defect_or_described_below,_by_their_numbers_in_this_cell,_xyz_in_Å": "the vacant site: 0.00 0.00 0.00; Ga 53: -1.06 -0.90 0.73; In 17: 0.37 1.36 0.80; Zn 71: 1.44 -1.07 -0.65; O 120: -1.16 2.10 -0.84; O 152: -1.22 -2.36 -0.44; O 158: -2.71 0.02 0.59; O 148: 1.71 -2.15 0.92; O 95: 1.49 0.25 2.50; O 100: -0.77 -1.63 2.43; O 91: 2.97 0.06 -0.96; O 166: 1.02 -1.72 -2.45; O 150: 1.40 2.82 -0.39; Ga 19: -0.75 1.62 -2.64; Ga 21: 1.08 -1.56 2.63; O 136: -1.63 -0.05 -2.82; O 98: -0.76 2.38 2.22; Zn 66: 2.50 1.78 -1.63; In 9: -1.03 -2.15 -2.53; O 147: 1.02 1.44 -3.01; Zn 70: -3.03 1.74 -0.25", "about_this_form": ["The film doesn't go back once this defect is undone, so its changes include a lasting rearrangement."], "O": "atom 98", "is": "the most changed O within 4 Å", "neighbours_(and_how_many_O_each_metal_has)": "Ga at 1.85 Å (4 O), Zn at 1.95 Å (4 O), In at 2.09 Å (4 O)", "from_the_defect_Å": 3.35, "in_the_perfect_film": "Ga at 1.91 Å (5 O), Zn at 2.00 Å (4 O), In at 2.08 Å (5 O), Zn at 2.27 Å (5 O)", "moved_from_there_Å": 0.31, "initial-state_shift_in_r²SCAN_eV": -0.55, "of_which_the_change_from_the_perfect_film_eV": -0.56, "absorption_in_the_perfect_film": {"cross-section_in_Mb_at_every_0.5_eV_from_528_eV": {"r²SCAN, whole hole": "0.00 0.00 0.00 0.00 0.00 0.00 0.02 0.08 0.19 0.39 0.59 0.65 0.73 0.82 0.88 0.96 1.12 1.27 1.29 1.11 0.85 0.69 0.63 0.55 0.46 0.44 0.45 0.40 0.34 0.30 0.29 0.27 0.23 0.24 0.25 0.25 0.26 0.29 0.32 0.33 0.36", "r²SCAN, half a hole": "0.00 0.00 0.00 0.00 0.00 0.01 0.04 0.11 0.24 0.42 0.54 0.56 0.57 0.69 0.82 0.93 1.11 1.31 1.53 1.48 1.19 1.01 0.90 0.74 0.66 0.65 0.64 0.56 0.46 0.42 0.37 0.31 0.30 0.30 0.28 0.28 0.30 0.34 0.34 0.35 0.39", "LAK, whole hole": "0.00 0.00 0.00 0.00 0.00 0.01 0.03 0.09 0.21 0.40 0.56 0.63 0.71 0.82 0.93 1.03 1.14 1.21 1.19 1.02 0.78 0.65 0.59 0.52 0.43 0.42 0.43 0.40 0.34 0.30 0.28 0.26 0.23 0.24 0.24 0.24 0.25 0.28 0.31 0.32 0.36"}, "peaks_in_eV_(and_Mb)": {"r²SCAN, whole hole": "536.8 (1.30)", "r²SCAN, half a hole": "537.2 (1.56)", "LAK, whole hole": "536.6 (1.22)"}, "edge_eV": {"r²SCAN, whole hole": 532.17, "r²SCAN, half a hole": 532.03, "LAK, whole hole": 532.13}, "mean_energy_eV": {"r²SCAN, whole hole": 538.24, "r²SCAN, half a hole": 538.58, "LAK, whole hole": 538.21}}, "absorption_with_the_defect": {"cross-section_in_Mb_at_every_0.5_eV_from_528_eV": {"r²SCAN, whole hole": "0.00 0.00 0.00 0.00 0.00 0.01 0.04 0.10 0.24 0.46 0.57 0.62 0.69 0.74 0.81 0.96 1.14 1.17 1.04 0.90 0.81 0.72 0.64 0.57 0.50 0.46 0.45 0.41 0.38 0.35 0.32 0.32 0.33 0.32 0.30 0.29 0.30 0.30 0.30 0.30 0.28", "r²SCAN, half a hole": "0.00 0.00 0.00 0.00 0.01 0.04 0.08 0.16 0.34 0.48 0.48 0.47 0.53 0.64 0.74 0.91 1.14 1.29 1.30 1.21 1.08 0.94 0.85 0.78 0.70 0.67 0.62 0.56 0.52 0.45 0.41 0.41 0.39 0.36 0.34 0.35 0.35 0.35 0.34 0.31 0.30", "LAK, whole hole": "0.00 0.00 0.00 0.00 0.00 0.01 0.04 0.11 0.26 0.47 0.56 0.60 0.69 0.75 0.83 0.97 1.12 1.12 0.98 0.85 0.77 0.70 0.61 0.54 0.48 0.45 0.44 0.40 0.37 0.35 0.32 0.32 0.33 0.32 0.29 0.27 0.28 0.29 0.30 0.29 0.28"}, "peaks_in_eV_(and_Mb)": {"r²SCAN, whole hole": "536.3 (1.18)", "r²SCAN, half a hole": "536.8 (1.31)", "LAK, whole hole": "536.2 (1.14)"}, "edge_eV": {"r²SCAN, whole hole": 532.01, "r²SCAN, half a hole": 531.78, "LAK, whole hole": 531.98}, "mean_energy_eV": {"r²SCAN, whole hole": 538.4, "r²SCAN, half a hole": 538.71, "LAK, whole hole": 538.37}}, "change_from_the_perfect_film_eV": {"edge": {"r²SCAN, whole hole": -0.15, "r²SCAN, half a hole": -0.25, "LAK, whole hole": -0.15}, "mean energy": {"r²SCAN, whole hole": 0.16, "r²SCAN, half a hole": 0.13, "LAK, whole hole": 0.16}}, "run_times": ["r²SCAN ground state, with core levels and field gradients, in VASP, 2 runs (170 to 171 atoms): 635 to 829 s each on 16 vCPUs (AMD EPYC, Intel Xeon).", "r²SCAN single point with a core hole, and its absorption at that density, in VASP, 2 runs (170 to 171 atoms): 2,159 to 2,974 s each on 16 vCPUs (AMD EPYC).", "r²SCAN single point with half a core hole, and its absorption at that density, in VASP, 2 runs (170 to 171 atoms): 2,005 to 2,122 s each on 16 vCPUs (AMD EPYC, Intel Xeon).", "LAK single point with a core hole, and its absorption at that density, in VASP, 2 runs (170 to 171 atoms): 2,027 to 2,403 s each on 16 vCPUs (AMD EPYC).", "LAK ground state, with core levels and field gradients, in VASP, 2 runs (170 to 171 atoms): 876 to 1,178 s each on 16 vCPUs (AMD EPYC, Intel Xeon)."]}